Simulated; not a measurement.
{"formula": "CsBaCrO4", "space_group": "P2_1/m", "property": "electric field gradients and quadrupole couplings", "method": {"name": "r²SCAN+U (U = 1 eV on Cr)", "program": "dft", "known_error": "In our tests on 74 crystals, none a known magnet or with a U, 83 quadrupole couplings lay typically 10% from the measured ones, but small ones can be far off, and in four salts with nearly degenerate d orbitals Fe's Mössbauer splittings were mostly 1.6 to 3 times too large."}, "notes": ["The gradients are for atoms at rest. Vzz is the tensor's principal value of largest size. A coupling is the size of eQVzz/h, for the isotope's tabulated quadrupole moment Q (Stone, IAEA, INDC(NDS)-0833, 2021). A site's number counts its element's sites in the structure's order.", "The gradients are those of the magnetic state, whose order, uneven filling of the orbitals or slight distortion can give a site a gradient or an asymmetry that the structure's symmetry forbids. Where it makes a site's atoms differ, the largest is given. An NQR line leaves out the hyperfine field of that order, which would split it.", "The remaining notes are on the crystal's structure and ground state.", "r²SCAN+U can choose the wrong magnetic order, or give one to a crystal that really has none."], "caution": "The crystal's structure or ground state is in some doubt; see the notes after the results.", "structure": {"cell": {"a": 6.403, "b": 5.921, "c": 8.105, "beta": 105.04}, "sites": [["Cs", "2e", 0.2191, 0.25, 0.4411], ["Ba", "2e", 0.2623, 0.25, 0.9455], ["Cr", "2e", 0.7222, 0.25, 0.8183], ["O", "2e", 0.8796, 0.25, 0.0235], ["O", "2e", 0.8975, 0.25, 0.6934], ["O", "4f", 0.4461, 0.5232, 0.2078]], "relaxed_in": "r²SCAN+U (U = 1 eV on Cr)", "starting_structure": "a calculated one from the Alexandria database"}, "values": {"sites": {"Cs": {"Vzz_1e21_V_per_m2": 4.91, "asymmetry": 0.55, "isotope": "133Cs", "quadrupole_coupling_size_MHz": 0.408, "highest_NQR_line_MHz": 0.085}, "Ba": {"Vzz_1e21_V_per_m2": -6.35, "asymmetry": 0.56, "isotope": "137Ba", "quadrupole_coupling_size_MHz": 36.3, "highest_NQR_line_MHz": 19.1}, "Cr": {"Vzz_1e21_V_per_m2": 8.06, "asymmetry": 0.05, "isotope": "53Cr", "quadrupole_coupling_size_MHz": 29.2, "highest_NQR_line_MHz": 14.6}, "O1": {"Vzz_1e21_V_per_m2": -4.29, "asymmetry": 0.78, "Vzz_axis": "along b", "isotope": "17O", "quadrupole_coupling_size_MHz": 2.65, "highest_NQR_line_MHz": 0.728}, "O2": {"Vzz_1e21_V_per_m2": -3.91, "asymmetry": 0.59, "Vzz_axis": "along b", "isotope": "17O", "quadrupole_coupling_size_MHz": 2.42, "highest_NQR_line_MHz": 0.685}, "O3": {"Vzz_1e21_V_per_m2": -4.11, "asymmetry": 0.65, "Vzz_axis": "at 89° to its shortest bond (to Cr)", "isotope": "17O", "quadrupole_coupling_size_MHz": 2.54, "highest_NQR_line_MHz": 0.713}}}, "ground_state": {"method": "r²SCAN+U", "program": "dft", "energy_above_hull_meV_per_atom": 44, "magnetic_order": "ferromagnetic", "kind_of_order_is_decided_in_this_method": false}, "notes_on_the_results": {"notes": ["By Löwdin's projections, O1's p orbital along the axis of Vzz holds 1.71 electrons, and the two across it 1.57 each on average; O2's p orbital along the axis of Vzz holds 1.70 electrons, and the two across it 1.57 each on average; O3's p orbital along the axis of Vzz holds 1.70 electrons, and the two across it 1.57 each on average. These counts move charge from anions to cations, so they compare only between sites with like neighbours, and to about 0.03 electron. In our tests an imbalance of under 0.2 electron followed the gradient poorly.", "The remaining notes are on the crystal's structure and ground state.", "The magnetic order is undecided, since the lowest states are too close to rank with confidence.", "The gap depends on the order: in r²SCAN+U and on the same k-points, another state, with opposed spins and no net moment, has a gap that is 0.17 eV wider.", "The electrons with a U may settle in several states, and this is the lowest that a search found in this cell.", "In our tests on oxides of tetravalent or pentavalent Cr, so narrow a gap in r²SCAN with a U was typically a quarter of HSE06's. So it may be several times too narrow, though the only one that we could set against measurement was too wide."]}, "run_times": {"this_property": ["r²SCAN+U single point with electric field gradients (14 atoms, 160 k-points, spin-polarised): 47 s on 16 vCPUs (Intel Xeon).", "r²SCAN+U single point (14 atoms, 160 k-points, spin-polarised): 40 s on 16 vCPUs (Intel Xeon).", "Together these used 23 vCPU-minutes."]}}